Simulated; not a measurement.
{"material": "amorphous SiO₂/largely crystalline HfO₂ with an oxide layer of 50% Ge and 50% V, at 3.6×10¹⁴ cations/cm²", "family": "thinner and thicker dipole layers between amorphous silica and largely crystalline hafnia", "design": {"dopant": "V", "codopant": "Ge", "share": 50, "cations": 4}, "added_cations_1e14_per_cm2": {"Ge": 1.81, "V": 1.81}, "method": "Learned potentials made this structure. NEP89 quenched the two films, and PET-MAD relaxed them, and then, with every mass set to 25 u, melted the middle of the stack at 5000 K, held it at 3200 K for 4.5 ps, cooled it to 1400 K in 9 ps and then to 100 K, and relaxed it. r²SCAN at 500 eV (PAW, Γ point, dipole correction) then relaxed it for up to 12 steps, towards 0.12 eV/Å. Atoms tagged 0 stayed where the potentials put them, and those tagged 2 moved as one body. The undoped stacks' and crystalline oxides' values were calculated beforehand in the DFT code, with the same PAW files. A threshold shift is the vacuum step of a blank, which is the same stack with a layer of HfO₂, less this stack's. The blank's layer has as many cations as this one. What HSE06 adds to the blank is taken from a blank with eight. No cell was tested for whether bonds still join the silica to the hafnia.", "check_against_measurements": "At this dose the method failed its check. With La, Al and Y, mean shifts from the blank were 0.165 V off, where predicting no shift gives 0.166, though the three came out in the measured order. From the stack with no layer, which wasn't the check's zero, they were 0.05 V off. The measured values were interpolated or scaled from other doses, and the other elements and quantities are unchecked at this one. No measured shift was compared for Ge. No measured shift was compared for V.", "limits": "There is no silicon channel, gate metal or fixed charge, and the layer was put at the interface by hand. The potentials have no explicit long-range electrostatics. PET-MAD's energies favour large dipoles more than r²SCAN's do, so it probably exaggerates differences between layers. The slab's free faces can set its gap. The melt's height is fixed by an assumed volume for each oxide, which the added thickness mostly repeats.", "note": "This is one small glass. Its step scatters from glass to glass by 0.6 to 1.2 V, depending on the layer, so only the mean of many is a prediction. A state's shares are as the DFT code divides it among the atoms, and another division would give other shares.", "zero_of_the_shifts": "The blank only adds HfO₂ to HfO₂, which should shift nothing, yet its vacuum step lies 0.21 ± 0.05 V from that of the stack with no layer, for an unknown cause. So the zero of these shifts is unsure by about that much, and those from the blank were mostly more negative than the measured ones. This layer's mean shift is negative from the blank and positive from the stack with no layer, so the calculation doesn't show which way it moves a threshold.", "threshold_shift_of_all_cells_V": {"mean": -0.14, "standard_error": 0.072, "cells": 121, "mean_from_the_stack_with_no_layer": 0.063}, "r2SCAN": {"vacuum_step_hafnia_less_silica_eV": -0.498, "slab_gap_eV": 1.811, "highest_filled_state_shares": {"O": 0.96, "Si": 0.0, "Hf": 0.04, "V": 0.0, "Ge": 0.0}, "lowest_empty_state_shares": {"O": 0.21, "Si": 0.0, "Hf": 0.04, "V": 0.75, "Ge": 0.0}, "threshold_shift_V": -1.17, "largest_force_left_eV_per_angstrom": 0.09, "dopants": {"Ge": {"effective_coordination_number": 4.27, "oxygen_bond_angstrom": 1.786, "share_of_its_oxygens_on_Si": 0.0, "share_of_its_oxygens_on_Hf": 1.0}, "V": {"effective_coordination_number": 4.21, "oxygen_bond_angstrom": 1.737, "share_of_its_oxygens_on_Si": 0.11, "share_of_its_oxygens_on_Hf": 0.89}}, "Si_O_Si_bridges": 47, "oxygens_on_one_Si": 2, "O_O_bonds": 0}, "structure_from_the_learned_potentials": {"cell_angstrom": [10.5, 10.5, 28.0], "elements": "O O O Si O O Si O O Si Si Si O O Si Si O Si O Si O Si Si Si O O Si O Si O O O Si Si O O Si O O Si O O Si O O O O O O O O O O Si O Si Si O O Si O O O O O O O O Si O O O O O O O Hf Hf Hf Hf Hf Hf O Hf O Hf O O O O Hf O Hf O O O Hf O O Hf O O O O O O Hf Hf O O O O Hf Hf O O O O O O O O O O Hf O O O O O Hf Hf Hf Hf O Hf O Hf O O O O O Hf O V O O O O V O O O O Ge Ge", "tags": "1001000010000011101111011111001000101000010000101111001100011000011101012112222121111112122211222211221111112121212121112122212122112222121212211111111111111", "positions_angstrom": [[1.025, 10.019, 12.702], [1.394, 6.51, 7.378], [8.62, 4.161, 5.121], [0.636, 6.284, 10.814], [8.257, 10.079, 8.661], [5.277, 7.773, 5.593], [3.845, 8.242, 6.161], [9.301, 0.424, 6.559], [4.882, 8.324, 10.148], [4.896, 7.31, 8.872], [1.675, 0.043, 8.747], [8.517, 4.153, 8.249], [9.757, 8.275, 7.292], [2.667, 0.768, 7.71], [8.227, 10.055, 10.252], [6.909, 2.31, 11.042], [5.575, 2.267, 11.968], [6.628, 7.547, 6.447], [4.484, 5.873, 9.561], [2.398, 10.423, 11.872], [4.025, 2.072, 9.843], [7.625, 7.79, 11.985], [4.367, 3.67, 6.164], [4.644, 8.157, 11.748], [9.674, 10.169, 10.985], [10.075, 5.172, 11.374], [8.485, 4.921, 11.162], [1.086, 7.29, 11.98], [2.022, 5.938, 5.996], [6.277, 7.185, 8.014], [7.614, 8.592, 10.577], [3.202, 4.806, 6.029], [3.911, 0.792, 6.699], [8.727, 9.536, 7.21], [6.483, 2.708, 9.511], [3.847, 7.892, 7.765], [9.888, 9.745, 12.541], [3.892, 2.138, 5.741], [4.679, 3.568, 7.753], [0.535, 7.675, 8.099], [0.061, 2.708, 6.29], [7.959, 3.431, 11.598], [7.195, 4.681, 5.792], [7.486, 8.92, 6.379], [1.434, 8.998, 8.343], [0.747, 5.16, 5.279], [1.46, 7.373, 17.49], [3.81, 9.864, 5.918], [0.038, 7.078, 9.532], [7.411, 0.78, 10.922], [6.078, 8.112, 12.529], [3.026, 1.414, 12.201], [7.202, 4.192, 7.329], [10.064, 4.243, 5.941], [7.688, 6.165, 11.858], [3.536, 5.475, 10.825], [5.148, 2.332, 8.682], [7.341, 6.294, 5.73], [0.371, 0.977, 8.546], [4.05, 2.433, 11.429], [2.135, 10.461, 10.286], [2.702, 7.331, 5.406], [9.688, 4.899, 7.392], [8.979, 2.593, 8.366], [5.714, 4.137, 5.314], [1.999, 5.513, 10.357], [3.108, 5.24, 14.399], [8.23, 4.984, 9.574], [9.943, 1.676, 7.414], [3.826, 6.69, 11.966], [5.21, 1.019, 7.695], [3.533, 9.259, 12.249], [10.017, 0.805, 22.879], [9.004, 8.334, 12.7], [4.826, 9.697, 17.114], [1.267, 3.198, 20.863], [3.02, 4.616, 21.344], [1.267, 1.953, 22.451], [8.273, 7.198, 22.454], [10.445, 6.866, 16.08], [6.519, 4.617, 21.344], [8.088, 5.637, 18.64], [0.312, 4.941, 16.615], [8.217, 8.913, 18.46], [9.24, 7.228, 17.8], [2.958, 8.837, 16.225], [8.444, 9.745, 16.603], [8.279, 8.447, 20.871], [7.897, 4.803, 16.858], [1.269, 5.726, 21.064], [10.02, 9.862, 21.357], [1.271, 8.447, 20.871], [1.238, 8.768, 18.813], [1.564, 2.853, 15.036], [10.023, 8.494, 22.833], [3.019, 8.496, 22.827], [8.268, 1.951, 22.449], [3.017, 3.248, 22.819], [5.222, 4.262, 16.802], [4.367, 5.933, 15.963], [10.018, 3.247, 22.824], [4.768, 0.477, 21.06], [3.55, 1.931, 17.529], [0.873, 2.457, 17.939], [4.049, 7.306, 17.388], [3.13, 9.28, 19.276], [5.025, 8.472, 18.769], [2.142, 7.001, 13.644], [4.77, 5.73, 21.056], [9.928, 4.866, 19.217], [6.516, 3.247, 22.815], [3.093, 4.36, 19.224], [3.017, 9.864, 21.353], [6.746, 2.97, 16.005], [3.024, 6.053, 22.872], [6.457, 4.527, 19.226], [8.271, 0.474, 21.065], [1.214, 8.175, 15.039], [6.535, 9.774, 19.208], [0.747, 5.731, 14.382], [3.018, 0.807, 22.875], [8.461, 1.914, 15.828], [1.266, 0.475, 21.066], [4.766, 3.204, 20.86], [6.518, 9.865, 21.352], [6.805, 7.301, 18.62], [6.52, 6.054, 22.871], [6.008, 1.916, 17.76], [8.274, 3.198, 20.863], [8.271, 5.727, 21.06], [1.2, 4.248, 18.432], [4.841, 3.376, 18.633], [4.767, 1.953, 22.445], [4.772, 7.2, 22.45], [10.019, 6.052, 22.876], [10.02, 4.613, 21.348], [9.952, 9.624, 19.214], [1.27, 7.199, 22.455], [2.658, 4.687, 16.77], [6.521, 8.496, 22.824], [1.58, 10.022, 17.338], [4.77, 8.452, 20.868], [6.516, 0.807, 22.873], [1.771, 1.378, 16.555], [3.747, 4.041, 11.537], [1.695, 4.483, 15.348], [7.087, 4.212, 14.457], [5.604, 1.566, 15.233], [3.711, 7.682, 14.777], [0.168, 0.542, 15.577], [9.054, 0.398, 15.414], [6.102, 6.616, 15.438], [9.048, 0.119, 13.649], [3.25, 0.256, 15.554], [8.811, 6.762, 14.967], [7.532, 5.678, 15.281], [4.756, 0.911, 16.624]]}, "structure_after_r2SCAN": {"cell_angstrom": [10.5, 10.5, 28.0], "elements": "O O O Si O O Si O O Si Si Si O O Si Si O Si O Si O Si Si Si O O Si O Si O O O Si Si O O Si O O Si O O Si O O O O O O O O O O Si O Si Si O O Si O O O O O O O O Si O O O O O O O Hf Hf Hf Hf Hf Hf O Hf O Hf O O O O Hf O Hf O O O Hf O O Hf O O O O O O Hf Hf O O O O Hf Hf O O O O O O O O O O Hf O O O O O Hf Hf Hf Hf O Hf O Hf O O O O O Hf O V O O O O V O O O O Ge Ge", "tags": "1001000010000011101111011111001000101000010000101111001100011000011101012112222121111112122211222211221111112121212121112122212122112222121212211111111111111", "positions_angstrom": [[1.086, 9.993, 12.668], [1.394, 6.51, 7.378], [8.62, 4.161, 5.121], [0.689, 6.3, 10.851], [8.257, 10.079, 8.661], [5.277, 7.773, 5.593], [3.845, 8.242, 6.161], [9.301, 0.424, 6.559], [4.913, 8.343, 10.126], [4.896, 7.31, 8.872], [1.675, 0.043, 8.747], [8.517, 4.153, 8.249], [9.757, 8.275, 7.292], [2.667, 0.768, 7.71], [8.26, 10.048, 10.254], [6.94, 2.302, 11.026], [5.61, 2.265, 11.956], [6.628, 7.547, 6.447], [4.505, 5.869, 9.543], [2.445, 10.417, 11.854], [4.036, 2.074, 9.845], [7.669, 7.79, 11.974], [4.367, 3.67, 6.164], [4.708, 8.169, 11.725], [9.702, 10.176, 10.996], [10.105, 5.189, 11.372], [8.52, 4.924, 11.159], [1.18, 7.256, 12.041], [2.022, 5.938, 5.996], [6.277, 7.185, 8.014], [7.672, 8.57, 10.555], [3.202, 4.806, 6.029], [3.911, 0.792, 6.699], [8.727, 9.536, 7.21], [6.494, 2.695, 9.498], [3.847, 7.892, 7.765], [9.949, 9.734, 12.546], [3.892, 2.138, 5.741], [4.679, 3.568, 7.753], [0.535, 7.675, 8.099], [0.061, 2.708, 6.29], [7.996, 3.424, 11.564], [7.195, 4.681, 5.792], [7.486, 8.92, 6.379], [1.434, 8.998, 8.343], [0.747, 5.16, 5.279], [1.955, 7.456, 17.5], [3.81, 9.864, 5.918], [0.089, 7.096, 9.561], [7.436, 0.77, 10.918], [6.131, 8.15, 12.502], [3.073, 1.401, 12.197], [7.202, 4.192, 7.329], [10.064, 4.243, 5.941], [7.715, 6.166, 11.854], [3.574, 5.472, 10.817], [5.148, 2.332, 8.682], [7.341, 6.294, 5.73], [0.371, 0.977, 8.546], [4.085, 2.434, 11.43], [2.175, 10.462, 10.271], [2.702, 7.331, 5.406], [9.688, 4.899, 7.392], [8.979, 2.593, 8.366], [5.714, 4.137, 5.314], [2.037, 5.516, 10.363], [3.419, 5.305, 14.399], [8.248, 4.993, 9.571], [9.943, 1.676, 7.414], [3.92, 6.69, 11.938], [5.21, 1.019, 7.695], [3.573, 9.24, 12.235], [10.479, 0.853, 22.906], [9.036, 8.341, 12.693], [5.267, 9.777, 17.121], [1.73, 3.246, 20.89], [3.482, 4.664, 21.371], [1.73, 2.001, 22.478], [8.736, 7.246, 22.481], [10.854, 6.95, 16.176], [6.982, 4.665, 21.371], [8.543, 5.679, 18.69], [0.733, 5.012, 16.697], [8.691, 8.957, 18.555], [9.743, 7.276, 17.939], [3.403, 8.894, 16.233], [8.952, 9.731, 16.663], [8.741, 8.495, 20.898], [8.305, 4.916, 16.887], [1.732, 5.774, 21.091], [10.483, 9.91, 21.384], [1.733, 8.495, 20.898], [1.699, 8.83, 18.839], [1.93, 2.928, 15.061], [10.486, 8.542, 22.86], [3.481, 8.544, 22.854], [8.731, 1.999, 22.476], [3.48, 3.296, 22.846], [5.658, 4.338, 16.795], [4.748, 5.978, 15.923], [10.48, 3.295, 22.851], [5.231, 0.525, 21.087], [3.961, 2.005, 17.515], [1.309, 2.489, 17.947], [4.556, 7.38, 17.34], [3.591, 9.329, 19.282], [5.487, 8.538, 18.777], [2.376, 7.064, 13.665], [5.233, 5.778, 21.083], [10.384, 4.886, 19.252], [6.979, 3.295, 22.842], [3.551, 4.418, 19.241], [3.479, 9.912, 21.38], [7.183, 3.033, 16.018], [3.486, 6.101, 22.899], [6.908, 4.574, 19.25], [8.733, 0.522, 21.092], [1.555, 8.249, 15.076], [6.988, 9.828, 19.228], [1.052, 5.777, 14.456], [3.481, 0.855, 22.902], [8.866, 1.901, 15.954], [1.729, 0.523, 21.093], [5.229, 3.252, 20.888], [6.981, 9.913, 21.379], [7.267, 7.35, 18.655], [6.983, 6.102, 22.898], [6.428, 1.981, 17.77], [8.737, 3.246, 20.89], [8.734, 5.775, 21.087], [1.649, 4.265, 18.479], [5.289, 3.451, 18.646], [5.23, 2.001, 22.472], [5.234, 7.248, 22.477], [10.482, 6.1, 22.903], [10.483, 4.661, 21.376], [10.423, 9.699, 19.258], [1.733, 7.247, 22.482], [3.082, 4.755, 16.787], [6.984, 8.544, 22.851], [2.003, 10.083, 17.349], [5.232, 8.5, 20.895], [6.979, 0.855, 22.9], [2.173, 1.418, 16.547], [3.793, 4.044, 11.53], [2.06, 4.552, 15.397], [7.699, 4.215, 14.467], [6.012, 1.671, 15.235], [4.025, 7.724, 14.75], [0.587, 0.572, 15.499], [9.457, 0.407, 15.472], [6.462, 6.55, 15.222], [9.222, 0.1, 13.727], [3.673, 0.316, 15.555], [9.191, 6.912, 15.109], [7.973, 5.73, 15.282], [5.172, 0.993, 16.627]]}, "run_times": ["melt and quench of 2 cells with the learned potential PET-MAD, 64 runs (157 atoms): 1,964 to 4,456 s each on 4 vCPUs (AMD EPYC, Intel Xeon).", "r²SCAN relaxation, 128 runs (157 atoms): 90 to 927 s each on 16 vCPUs (AMD EPYC, Intel Xeon).", "HSE06 single point, 4 runs (157 atoms): 409 to 701 s each on 16 vCPUs (AMD EPYC)."]}